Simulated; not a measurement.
{"formula": "CaCuV2O7", "space_group": "P2/c", "property": "band gap and magnetic moments under pressure", "method": {"name": "r²SCAN, from cells of slightly less and more volume with the shape and atoms relaxed, at 0 K", "program": "dft", "known_error": "In our tests of r²SCAN on nine mostly stiff crystals without moments, the gap's dE/d ln V was on average 1.0 eV from the measured one and its dE/dP 7 meV per GPa, though a soft crystal's error per GPa can be many times that, and those tests say nothing of a magnet's slopes."}, "notes": ["The remaining notes are on the crystal's structure and ground state.", "r²SCAN can choose the wrong magnetic order, or give one to a crystal that really has none."], "caution": "The crystal's structure or ground state is in some doubt; see the notes after the results.", "structure": {"cell": {"a": 10.088, "b": 8.84, "c": 10.163, "beta": 91.43}, "sites": [["Ca", "2e", 0, 0.0657, 0.25], ["Ca", "4g", 0.3212, 0.445, 0.9326], ["Cu", "2e", 0, 0.4436, 0.25], ["Cu", "4g", 0.3063, 0.0648, 0.9097], ["V", "4g", 0.023, 0.2958, 0.5413], ["V", "4g", 0.3352, 0.203, 0.2117], ["V", "4g", 0.3362, 0.2527, 0.6171], ["O", "2f", 0.5, 0.1451, 0.25], ["O", "4g", 0.0071, 0.1244, 0.5988], ["O", "4g", 0.0193, 0.2867, 0.123], ["O", "4g", 0.0784, 0.4185, 0.8766], ["O", "4g", 0.1915, 0.3564, 0.5596], ["O", "4g", 0.2309, 0.0742, 0.2832], ["O", "4g", 0.3094, 0.3741, 0.2694], ["O", "4g", 0.3083, 0.2153, 0.0445], ["O", "4g", 0.3272, 0.2264, 0.7842], ["O", "4g", 0.3492, 0.0909, 0.5335], ["O", "4g", 0.4519, 0.3781, 0.5756]], "relaxed_in": "r²SCAN", "starting_structure": "a measured one from the Crystallography Open Database"}, "values": {"gap_slope_with_pressure_meV_per_GPa": -16.2, "gap_slope_with_log_volume_eV": 1.24, "least_direct_gap_slope_with_log_volume_eV": 1.28, "log_moment_slope_with_log_volume": 0.13, "hydrostatic_bulk_modulus_GPa": 76.8}, "ground_state": {"method": "r²SCAN", "program": "dft", "energy_above_hull_meV_per_atom": 3, "band_gap_eV": 1.55, "magnetic_order": "antiferromagnetic", "kind_of_order_is_decided_in_this_method": false}, "notes_on_the_results": {"notes": ["With 2% less and more volume (steps of 0.02 in ln V), and the shape and atoms relaxed, in the same magnetic order, the pressure changes by +1.62 and −1.45 GPa, which is a bulk modulus of 76.8 GPa. Each 1% of volume changes a by 0.57%, b by 0.22% and c by 0.22%, and the angles too.", "The r²SCAN gap changes by −26 meV when squeezed and by +23 meV when stretched, so dE/d ln V is 1.24 eV and dE/dP is −16.2 meV per GPa.", "The least direct gap changes by −26 meV when squeezed and by +25 meV when stretched, so its dE/d ln V is 1.28 eV and its dE/dP is −16.7 meV per GPa.", "The integral of the spin density's size, which is 0.10 μB per atom, changes by −0.27% when squeezed and by +0.23% when stretched, so d ln m/d ln V is 0.13.", "The remaining notes are on the crystal's structure and ground state.", "The magnetic order is undecided, since the lowest states are too close to rank with confidence.", "The gap depends on the order: in r²SCAN and on the same k-points, another state, with a net moment of 0.3 μB per formula unit, has a gap that is 0.07 eV narrower.", "Without a U, the gap in r²SCAN of a compound with moments on an open d shell can be several times too narrow."]}, "run_times": {"this_property": ["r²SCAN relaxation in a fixed cell, 7 runs (66 atoms, 48 k-points, spin-polarised): from 5.0 min (5 steps) to 7.4 min (6 steps) on 16 vCPUs (AMD EPYC), summing to 43 min.", "r²SCAN single point with band energies, 3 runs (66 atoms, 48 k-points, bands at 37 k-points, spin-polarised): 2.8 to 4.3 min each on 16 vCPUs (AMD EPYC), summing to 10 min.", "Together these used 14 vCPU-hours."]}}